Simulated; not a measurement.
{"formula": "BaAg2GeSe4", "space_group": "I222", "property": "point defect", "of": {"defect": "Cr on Ge's site"}, "method": {"name": "r²SCAN+rVV10 supercell at one k-point, searched from several starting structures in PBEsol, corrected for its size, and set against HSE06's band edges", "program": "VASP 6.6.1, with our DFT code for the band edges and the permittivity, and pydefect 0.10.1 for the correction", "known_error": "Twenty-nine levels of Ti to Cu, nearly all in tetrahedral semiconductors, were 0.2 eV from measured ones on average, but both in gaps of over 3.5 eV were 0.8 too high; formation energies were 0.5 eV off for Schottky and Frenkel pairs, nearly all in halides, and a like calculation of neutral oxygen vacancies was 0.8 eV off."}, "notes": ["The remaining notes are on the crystal's structure and ground state.", "r²SCAN+rVV10 puts Cu's and Ag's filled d levels too high, so such a compound's gap is typically 0.6 to 1.1 eV too narrow, and can close."], "caution": "Some of these results are doubtful; see the notes after them.", "values": {"host_band_gap_eV": 0.92, "stable_charges": [0, -1, -2], "transition_levels": [{"charges": "0/-1", "above_valence_band_eV": 0.15, "below_conduction_band_eV": 0.78}, {"charges": "-1/-2", "above_valence_band_eV": 0.85, "below_conduction_band_eV": 0.07}], "formation_energy_with_fermi_level_at_valence_band_top_eV": {"0": 0.85, "-1": 1.0, "-2": 1.85, "-3": null}, "formation_energy_with_fermi_level_in_mid_gap_eV": 0.53, "growth_for_these_energies": {"favours_the_defect": "most", "chemical_potentials_from_elements_at_0_K_eV": {"Cr": -1.96, "Ge": -1.25}, "in_equilibrium_with": ["solid Ba₂GeSe₄ from the Materials Project", "solid Ag₂Se from the Materials Project", "solid Ba₂Ag₈Se₇ (structure by analogy)", "solid AgCr₂Se₄ (structure by analogy)"]}, "unpaired_electrons": {"0": 2, "-1": 3, "-2": 4}}, "structure": {"cell": {"a": 7.05, "b": 7.276, "c": 8.221}, "sites": [["Ag", "4i", 0, 0, 0.3148], ["Ba", "2b", 0.5, 0, 0], ["Ge", "2d", 0, 0.5, 0], ["Se", "8k", 0.1927, 0.3081, 0.8377]], "relaxed_in": "r²SCAN+rVV10", "starting_structure": "a measured one from the Crystallography Open Database"}, "ground_state": {"method": "r²SCAN+rVV10", "program": "our DFT code", "energy_above_hull_meV_per_atom": 0, "magnetic_order": "none"}, "notes_on_the_results": {"notes": ["Charges from +2 to −4 were calculated, in a supercell of 48 atoms whose images lie 11.0 Å apart. There, at one mean-value k-point, away from Γ, VASP relaxed 39 defect structures with PBEsol, and then, with r²SCAN+rVV10, the best at each charge that the defect held. A relaxation stops, often at its first step in the second functional, once it is predicted to gain under 4 meV more in the first or 8 meV in the second, and that gain is counted. One that runs out of steps may have up to 50 meV left. The size correction (after Kumagai and Oba) uses a static permittivity of 10.3 to 14.1 by axis, from our DFT code's perturbation theory with r²SCAN. That functional gives this crystal a direct gap of only 0.42 eV, so the permittivity is a rough one, from a coarse k-mesh that avoids the points of high symmetry.", "Aligned by the mean electrostatic potential, HSE06's valence-band top lies 0.30 eV below r²SCAN+rVV10's, and its conduction-band bottom 0.24 eV above r²SCAN+rVV10's, whose gap is 0.38 eV with the supercell's settings. Unless it is said below, a deep level stays put while those edges move, so its depth changes by that edge's shift.", "At a charge of 0, with two unpaired electrons and 82% of the atoms' spin on one Cr, it has 4 Se at 2.35 Å, where Ge had 4 Se at 2.36 Å. At a charge of −1, with three unpaired electrons and 91% of the atoms' spin on one Cr, it has 4 Se at 2.41 Å, where Ge had 4 Se at 2.36 Å. At a charge of −2, with four unpaired electrons and 94% of the atoms' spin on one Cr, it has 4 Se at 2.47 Å, where Ge had 4 Se at 2.36 Å.", "Where Cr has a partly filled d or f shell, its levels are less sure, since r²SCAN misplaces such a shell. That near the conduction-band bottom, and at so high a charge, (−1/−2) may not lie in the gap at all, given the error of the correction for the cell's size.", "Where this defect's charge is −3 or −4, an atom has left its site, or a carrier lies some way off, so the defect has no clear centre. The size correction's point charge is then put at whichever of several places, among the defect's parts, makes the correction largest. One point charge describes so extended a defect only roughly, so those energies and their levels are less sure.", "These numbers aren't settled, and are only for information. With the Fermi level at the valence-band top, the formation energy came out at 3.33 eV at a charge of +2.", "At a charge of −3, where it isn't stable, the last carriers may be the band's own, which only so small a cell holds near the defect. The level (−1/−2) lies inside r²SCAN's own conduction band, and would leave the gap if it moved with that edge to HSE06's. Only the nearest neighbours are listed, so longer bonds may be left out.", "At one or more charges, the potentials at the distant atoms, on which the correction for the supercell's size is aligned, disagree among themselves. So that correction is unusually uncertain there, and the values that it's likeliest to spoil aren't given."]}, "run_times": {"this_property": ["Our DFT code, r²SCAN single point, 2 runs (8 atoms): 8 s (4×4×4 k-mesh) and 15 s (192 k-points) on 4 vCPUs (AMD EPYC).", "Our DFT code, r²SCAN single point with band energies, 3 runs (8 atoms): from 12 s (108 k-points, bands at 4 k-points) to 30 s (108 k-points, bands at 95 k-points) on 4 vCPUs (AMD EPYC), summing to 55 s.", "Our DFT code, HSE06 single point with band energies (8 atoms, 4×4×4 k-mesh, bands at 1 k-point): 70 s on 16 vCPUs (AMD EPYC).", "Our DFT code, HSE06 single point (8 atoms, 4×4×4 k-mesh): 31 s on 16 vCPUs (AMD EPYC).", "Our DFT code, r²SCAN DFPT permittivity and Born charges with their ground state (8 atoms, 45 k-points): 7.3 min on 4 vCPUs (AMD EPYC).", "Our DFT code, r²SCAN DFPT Γ-point phonons with their ground state (8 atoms, 45 k-points): 8.6 min on 16 vCPUs (AMD EPYC).", "pydefect, finite-size charge corrections, 39 runs: 2 to 3 s each on 4 vCPUs, summing to 86 s.", "Its runs, timed or not, include those on the perfect crystal, and any on an element, but not those behind its hull of competing phases."]}}